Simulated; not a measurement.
{"formula": "YSbO4", "space_group": "C2/c", "property": "relaxed structure and formation energy", "method": {"name": "r²SCAN", "program": "dft", "known_error": "On oxides and halides in our tests, it missed measured formation enthalpies by 0.07 eV per atom and volumes by 1% on average. Its competing phases and elements may have used any of our builds. Put on one zero, their energies agreed within 0.13 meV per atom in nine of ten, but about one magnetic run in fifty ended in another state."}, "notes": ["A learned potential took the relaxation's first steps, and DFT finished it. No distortion of lower symmetry was looked for, except any that an order of spins or orbitals brings, so the crystal may be unstable against one.", "The values with spin–orbit coupling rest on a further run, with no atom moved. All the others leave it out.", "The hull is built from a list of measured and predicted phases of these elements, in the same method. Most of those were relaxed by a learned potential and then loosely by DFT, which in a few left the potential's cell as it was.", "In our tests the cohesive energies of 22 transition metals missed by 0.4 eV per atom on average, and a compound carries its elements' errors in proportion.", "A label such as O1 counts that element's sites, in the structure's order.", "The formation energy is relative to hcp Y (ferromagnetic in r²SCAN, unlike the real metal; the moments lower that metal by about 40 meV per Y atom), rhombohedral Sb and O₂ molecules.", "The gap in r²SCAN is typically 20 to 30% too narrow, by our tests."], "structure": {"cell": {"a": 6.941, "b": 10.93, "c": 5.039, "beta": 128.88}, "sites": [["Y", "4e", 0, 0.1414, 0.25], ["Sb", "4e", 0, 0.593, 0.25], ["O", "8f", 0.1591, 0.2901, 0.6628], ["O", "8f", 0.2316, 0.4682, 0.2291]], "relaxed_in": "r²SCAN", "before_relaxation": {"source": "a calculated one from the Open Quantum Materials Database", "space_group": "C2/c", "cell": {"a": 6.955, "b": 10.927, "c": 5.059, "beta": 128.96}, "sites": [["Y", "4e", 0, 0.1407, 0.25], ["Sb", "4e", 0, 0.5936, 0.25], ["O", "8f", 0.1605, 0.2877, 0.6645], ["O", "8f", 0.2333, 0.4691, 0.232]]}}, "values": {"formation_energy_eV_per_atom": -2.589, "energy_above_hull_meV_per_atom": 41, "cohesive_energy_eV_per_atom": 5.59, "band_gap_eV": 3.06, "gap_is_direct": false, "least_direct_gap_eV": 3.17, "density_g_per_cm3": 6.13, "volume_Å3_per_atom": 12.4, "magnetic_order": "none", "formation_energy_with_spin_orbit_eV_per_atom": -2.582, "band_gap_with_spin_orbit_eV": 3.06, "least_direct_gap_with_spin_orbit_eV": 3.18, "dimensions_of_bonding": 3, "is_polar": false, "nearest_neighbours_Å": {"Sb–O": 1.91, "Y–O": 2.25}, "neighbours": {"Y": "8 O at 2.25 to 2.61 Å", "Sb": "6 O (2 at 1.91, 2 at 2.00 and 2 at 2.16 Å)", "O1": "1 Sb at 1.91 Å and 2 Y at 2.25 and 2.30 Å", "O2": "2 Sb at 2.00 and 2.16 Å (102° apart) and 2 Y at 2.38 and 2.61 Å"}, "shortest_distances_of_other_pairs_Å": {"Sb–Sb": 3.24, "Y–Sb": 3.51, "Y–Y": 3.61}, "lowest_mixture_of_other_formulas": [{"formula": "YSb3O9", "space_group": "P2_1/m", "share_of_atoms": 0.542, "formation_energy_eV_per_atom": -1.992, "structure_is_by_analogy": true}, {"formula": "Y3SbO7", "space_group": "Cmcm", "share_of_atoms": 0.458, "formation_energy_eV_per_atom": -3.247, "structure_is_from": "the Materials Project"}], "energy_above_that_mixture_meV_per_atom": -21}, "notes_on_the_results": {"notes": ["Through its 8 O, Y shares edges with 4 Y and 4 Sb, and corners with 4 Sb. Through its 6 O, Sb shares edges with 4 Y and 2 Sb, and corners with 4 Y.", "The crystal lies 41 meV per atom above another structure of this formula, one from the Materials Project in space group P-1. That structure has a formation energy of −2.629 eV per atom and 12.5 Å³ per atom, and is listed with 24 atoms in its primitive cell. On its own mesh of k-points, that structure's gap is 3.3 eV in r²SCAN.", "No moments survive from a start with parallel spins.", "The band gap is indirect, from the zone-boundary point k = (0, 1, 0) to Γ. The least direct gap lies at Γ. Here k is in the reciprocal axes of the conventional cell."]}, "run_times": {"relaxation_and_ground_state": ["The learned potential PET-MAD, first guess at the structure, which DFT may not use (12 atoms): 10 s on 4 vCPUs (Intel Xeon).", "r²SCAN single point, 3 runs (12 atoms): from 5 s (45 k-points) to 11 s (75 k-points, spin-polarised) on 4 vCPUs (AMD EPYC), summing to 26 s.", "r²SCAN relaxation (12 atoms, 75 k-points, 7 steps): 11 s on 4 vCPUs (AMD EPYC).", "r²SCAN single point with band energies (12 atoms, 75 k-points, bands at 129 k-points): 7 s on 16 vCPUs (AMD EPYC).", "r²SCAN single point with band energies (12 atoms, 75 k-points, bands at 10 k-points): 5 s on 4 vCPUs (AMD EPYC).", "r²SCAN+SOC single point with band energies (12 atoms, 45 k-points, bands at 12 k-points): 9 s on 16 vCPUs (AMD EPYC).", "Together these used 7.7 vCPU-minutes."]}}